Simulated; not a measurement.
{"formula": "Rb2AuPuO6", "space_group": "I4/mmm", "property": "magnetic ordering temperature, exchange couplings and magnons", "method": {"name": "r²SCAN+U (U = 1 eV on Pu) fit to collinear orders' energies, with a classical Monte Carlo", "program": "The DFT code and UppASD 6.0.2", "known_error": "Our tests had too few crystals with such spins to give its error."}, "notes": ["The couplings are from the energies of collinear orders, with the relaxed crystal held. 12 runs were made, in cells of up to 40 atoms. The k-meshes have 30 to 75 points.", "The Curie–Weiss temperature is much rougher than an ordering temperature, and can have the wrong sign where couplings compete.", "With the same couplings, quantum spins S would have mean-field and Curie–Weiss temperatures (S + 1)/S times as large as these classical ones.", "With a U the couplings and magnons may still be too strong. Classical spins order too low, which can hide that in the temperature.", "The remaining notes are on the crystal's structure and ground state.", "With spin–orbit coupling a gap in r²SCAN+U is usually too narrow, so it needn't be nearer the real one than the gap without.", "r²SCAN+U can choose the wrong magnetic order, or give one to a crystal that really has none."], "caution": "Some of these results are doubtful; see the notes after them.", "values": {"neel_temperature_K": null}, "structure": {"cell": {"a": 5.756, "c": 9.857}, "sites": [["Rb", "4d", 0, 0.5, 0.25], ["Au", "2a", 0, 0, 0], ["Pu", "2b", 0, 0, 0.5], ["O", "4e", 0, 0, 0.315], ["O", "8h", 0.2427, 0.2427, 0]], "relaxed_in": "r²SCAN+U (U = 1 eV on Pu)", "starting_structure": "a calculated one from the Alexandria database"}, "ground_state": {"method": "r²SCAN+U", "program": "dft", "energy_above_hull_meV_per_atom": 36, "magnetic_order": "antiferromagnetic"}, "notes_on_the_results": {"notes": ["Because of the f moments of Pu, none of the figures below is given as a value.", "They are fitted to E = −Σ J e·e over pairs of unit vectors, so a positive J favours parallel spins. There are 3 couplings, out to 8.1 Å, which take in those of longer bonds. The fit misses the energies by 0.02 meV per spin, where those energies span 2.3 meV per spin. The spins are Pu 1.0 μB, by the orders' net moments. Spin–orbit coupling is left out, and the functional describes the f moments of Pu badly, so what follows may be far from the truth.", "The chief couplings in meV, each with the first atom's number of such neighbours and how their spins lie: Pu–Pu −0.05 (4 at 5.76 Å, half opposed), −0.03 (8 at 6.39 Å, half opposed), −0.52 (4 at 8.14 Å, opposed).", "All of one atom's couplings add up to: Pu +2.07 meV. In such a sum each counts as positive where it favours this order. In the model, parallel spins lie 2.3 meV per spin above this order, with the structure held.", "In the model this order is stable against every small turn, so no spiral, canting or other order lies lower.", "In a classical Monte Carlo (UppASD) it orders at 2.1 K, against 8.0 K in mean field. In one direction its order has next to no stiffness, since its layers or chains are hardly coupled or since couplings cancel, and a lone layer or chain of such spins never quite orders. So the Monte Carlo's figure is only an estimate: the temperature at which the order spreads across the finite sample that was simulated, or across one of its layers. Whether and where the real crystal orders would depend on its anisotropy and on quantum fluctuations, which are left out. The Curie–Weiss temperature is −9.8 K for these classical spins.", "Magnons, by UppASD's linear spin-wave theory without anisotropy: their band is 4.6 meV wide, and long waves travel at 3.9 km/s in the fastest direction. The long waves' speed in the slowest direction couldn't be settled. But the long waves depend too much on distant couplings for that to be given as a value.", "The remaining notes are on the crystal's structure and ground state.", "The ground state's moments on plutonium are the spins alone, without the orbital moments that spin–orbit coupling brings. The real moments on plutonium, and their order, may be quite different, or they may vanish."]}, "run_times": {"this_property": ["r²SCAN+U single point, 8 runs (spin-polarised): from 28 s (20 atoms, 64 k-points) to 3.2 min (40 atoms, 30 k-points) on 16 vCPUs, summing to 12 min.", "r²SCAN+U single point, 4 runs (20 atoms, spin-polarised): from 83 s to 3.0 min (both of those: 60 k-points) on 4 vCPUs (Intel Xeon), summing to 8.8 min.", "UppASD, classical Heisenberg Monte Carlo temperature scan with the model's ground state and spin waves (2 spins and 16 couplings per cell, supercells of some thousands of spins): 69 s on 16 vCPUs (AMD EPYC).", "Together these used 4.0 vCPU-hours."]}}